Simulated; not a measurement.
{"formula": "Cu3N", "space_group": "Pm-3m", "property": "point defect", "of": {"defect": "Cu vacancy"}, "method": {"name": "HSE06 supercell at one k-point, with the atoms held where r²SCAN left them after a search in PBEsol, and corrected for its size", "program": "VASP 6.6.1, with our DFT code for the band gap and the permittivities, and pydefect 0.10.1 for the correction", "known_error": "This sort of defect wasn't checked systematically, but donors' levels deeper than 0.1 eV were 0.3 eV from measured ones on average, and anion vacancies' 0.5 eV."}, "notes": ["Charges from +1 to −1 were calculated, in a supercell of 64 atoms whose images lie 10.7 Å apart. There, at one mean-value k-point, away from Γ, VASP relaxed eight defect structures with PBEsol, and then, with r²SCAN, the best at each charge that the defect held. A relaxation stops, often at its first step in the second functional, once it is predicted to gain under 4 meV more in the first or 8 meV in the second, and that gain is counted. One that runs out of steps may have up to 50 meV left. The size correction (after Kumagai and Oba) uses a static permittivity of 12.9.", "A shallow level's depth isn't the hybrid's own, since the model takes its mass and permittivity from the study in r²SCAN."], "caution": "Some of these results are doubtful; see the notes after them.", "structure": {"cell": {"a": 3.788}, "sites": [["Cu", "3c", 0, 0.5, 0.5], ["N", "1b", 0.5, 0.5, 0.5]], "relaxed_in": "r²SCAN", "starting_structure": "a measured one from the Crystallography Open Database"}, "values": {"host_band_gap_eV": 0.87, "stable_charges": [0, -1], "transition_levels": [{"charges": "0/-1", "above_valence_band_eV": 0.07, "below_conduction_band_eV": 0.8, "kind": "shallow acceptor"}]}, "ground_state": {"method": "r²SCAN", "program": "our DFT code", "energy_above_hull_meV_per_atom": 242, "magnetic_order": "none"}, "notes_on_the_results": {"notes": ["VASP then ran HSE06 on two of the defect's structures and on the perfect cell, with the atoms held. Those are the states that were stable in r²SCAN or might become so, and the hybrid hasn't tested any other charge. The valence-band top is the perfect cell's highest level, moved by r²SCAN's step from its k-point to the true top, and the gap of 0.9 eV is HSE06's by our DFT code.", "As the Fermi level rises through the gap, the defect's charge goes from 0 to −1. (0/−1) is shallow: no deeper state of its hole was found, and a hydrogen-like model with a calculated band mass of 0.87 free-electron masses binds it by roughly 0.071 eV. No positive state was found to be stable in the gap.", "Counting from the valence-band top, the study from r²SCAN's energies, in the same gap, has (0/−1) shallow, about 0.071 eV from the valence-band top by a hydrogen-like model.", "At a charge of −1, its 2 nearest N (at first 1.89 Å away) move about 0.05 Å outwards.", "In HSE06 some of the charge is in a band at a charge of 0, so that state is left out.", "These further numbers aren't settled. A state at a charge of 0 isn't counted, since some of the charge is in a band. If it is counted, then by HSE06's own states, at 0 and −1, (0/−1) lies 0.26 eV above the valence-band top. The energy of so spread a hole depends on the cell. At its one k-point, the perfect crystal's highest filled level lies 0.10 eV below the valence-band top, and the hole gains up to 0.15 eV by exchange with itself.", "The remaining notes are on the crystal's structure and ground state.", "Learned potentials relaxed some other structures of this formula and put them higher, and DFT didn't calculate them, so one may still be lower.", "In r²SCAN, a gap as narrow as this crystal's is often half the real one, or less."]}, "run_times": {"this_property": ["Our DFT code, r²SCAN single point (4 atoms, 256 k-points): 4 s on 4 vCPUs (AMD EPYC).", "Our DFT code, HSE06 single point with band energies (4 atoms, 256 k-points, bands at 1 k-point): 12 s on 16 vCPUs (AMD EPYC).", "Our DFT code, HSE06 single point (4 atoms, 256 k-points): 6 s on 16 vCPUs (AMD EPYC).", "Our DFT code, r²SCAN single point with band energies (4 atoms, 500 k-points, bands at 4 k-points): 5 s on 4 vCPUs (AMD EPYC).", "Our DFT code, r²SCAN DFPT Γ-point phonons, permittivity and Born charges with their ground state (4 atoms, 500 k-points, 5,324-point k-mesh for the density and further k-points of its own for the field's response): 89 s on 4 vCPUs (Intel Xeon).", "pydefect, finite-size charge corrections, 8 runs: 2 to 3 s each on 4 vCPUs (AMD EPYC), summing to 22 s.", "Its runs, timed or not, include those on the perfect crystal, and the semilocal search for the defect's structures."]}}